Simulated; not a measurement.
{"formula": "Ta4Rh5Sb5", "space_group": "I-4", "property": "lattice thermal conductivity", "of": {"temperature_K": 600}, "method": {"name": "the phonons' Boltzmann equation with three-phonon, four-phonon and isotope scattering, and wave-like tunnelling between branches, on forces from r²SCAN", "program": "The DFT code, phono3py 4.13 and FourPhonon 1.3, with our own scripts for the force constants", "known_error": "In our test of r²SCAN near 300 K on 44 crystals that are bonded in three dimensions, it lay typically 13% above single crystals' measured values and 50% above polycrystals', and one in ten was off by a factor of 2."}, "notes": ["The crystal is taken as perfectly ordered, and any mixing of its elements on one kind of site, as in a solid solution, would usually lower the conductivity, and greatly if their masses differ widely.", "The conductivity is a mean over directions, for the perfect lattice as it is at 0 K, whether or not that survives to this temperature.", "The force constants were fitted to the forces in 100 randomly displaced supercells, with Born charges found by perturbation theory with r²SCAN.", "The strongest bonds set the cubic forces' share, which says little of a loosely held atom.", "The carriers' medians are weighted by the heat that each mode carries, and that of the free path needn't be the product of the other two. These medians follow whichever modes still carry the heat, so more scattering can raise them.", "Branches are counted from the lowest at each wavevector.", "The phonons' mesh has 450 wavevectors, and a listed mode's share of the heat is that of all its equivalent wavevectors together. The modes nearest Γ also stand for the longer waves that the mesh misses, so their shares, and those of the lowest frequencies, depend on the mesh.", "Tunnelling between branches is in the conductivity, and is left out of the shares of the heat and of the medians.", "An element's sites are numbered in the order in which the structure lists them.", "Wavevectors q are in the reciprocal axes of the conventional cell.", "The values leave out spin–orbit coupling."], "caution": "The crystal's structure or ground state is in some doubt; see the notes after the results.", "structure": {"cell": {"a": 9.673, "c": 6.176}, "sites": [["Ta", "8g", 0.0981, 0.1995, 0.2538], ["Rh", "2a", 0, 0, 0], ["Rh", "8g", 0.1082, 0.7142, 0.4778], ["Sb", "2c", 0, 0.5, 0.25], ["Sb", "8g", 0.0898, 0.2154, 0.7573]], "relaxed_in": "r²SCAN", "starting_structure": "a calculated one from the Open Quantum Materials Database"}, "values": {"conductivity_W_per_m_K": 5.8, "conductivity_by_axis_W_per_m_K": {"a": 5.7, "b": 5.7, "c": 5.9}, "isotopically_pure_conductivity_W_per_m_K": 5.8, "conductivity_in_100_nm_grains_W_per_m_K": 3.5, "conductivity_by_axis_within_one_100_nm_grain_W_per_m_K": {"a": 3.5, "b": 3.5, "c": 3.6}, "frequency_below_which_heat_is_carried_in_100_nm_grains_cm-1": {"50%": 60, "90%": 146}, "percent_of_heat_by_the_lowest_three_branches_in_100_nm_grains": 71, "lattice_thermal_diffusivity_mm2_per_s": 2.9, "isochoric_heat_capacity_MJ_per_m3_K": 1.98, "heat_carriers": {"median_free_path_nm": 60, "median_speed_km_per_s": 2.4, "median_lifetime_ps": 21, "percent_of_heat_capacity_that_carries_half_the_heat": 0.99}, "frequency_below_which_heat_is_carried_cm-1": {"50%": 45, "90%": 107}, "percent_of_heat_by_frequency_cm-1": {"0 to 20": 8, "20 to 40": 30, "40 to 60": 27, "60 to 80": 17, "80 to 100": 6, "100 to 120": 3, "120 to 140": 2, "140 to 160": 3, "over 160": 4}, "percent_of_heat_by_branch": {"1": 27, "2": 26, "3": 28, "4": 2, "5": 3, "6": 1, "7 to 42": 11}, "modes_that_carry_the_most_heat": [{"branch": 3, "at": "q = (1/5, 0, 0)", "equivalent_wavevectors": 4, "frequency_cm-1": 32, "speed_km_per_s": 4.6, "lifetime_ps": 56, "percent_of_heat": 5.2}, {"branch": 3, "at": "q = (1/5, 0, 1/9)", "equivalent_wavevectors": 8, "frequency_cm-1": 44, "speed_km_per_s": 4.7, "lifetime_ps": 31, "percent_of_heat": 4.8}, {"branch": 1, "at": "q = (1/5, 0, 0)", "equivalent_wavevectors": 4, "frequency_cm-1": 17, "speed_km_per_s": 2.5, "lifetime_ps": 110, "percent_of_heat": 3.0}, {"branch": 1, "at": "q = (1/5, 0, 1/9)", "equivalent_wavevectors": 8, "frequency_cm-1": 21, "speed_km_per_s": 2.2, "lifetime_ps": 81, "percent_of_heat": 3.0}, {"branch": 3, "at": "q = (0, 0, 1/9)", "equivalent_wavevectors": 2, "frequency_cm-1": 28, "speed_km_per_s": 4.6, "lifetime_ps": 75, "percent_of_heat": 2.9}, {"branch": 3, "at": "q = (1/5, 1/5, 1/9)", "equivalent_wavevectors": 8, "frequency_cm-1": 54, "speed_km_per_s": 4.5, "lifetime_ps": 21, "percent_of_heat": 2.8}, {"branch": 2, "at": "q = (1/5, 0, 1/9)", "equivalent_wavevectors": 8, "frequency_cm-1": 23, "speed_km_per_s": 2.6, "lifetime_ps": 56, "percent_of_heat": 2.6}, {"branch": 2, "at": "q = (1/5, 0, 0)", "equivalent_wavevectors": 4, "frequency_cm-1": 18, "speed_km_per_s": 2.6, "lifetime_ps": 87, "percent_of_heat": 2.6}], "heat_capacity_weighted_anharmonic_linewidth_percent_of_frequency": 1.1, "cubic_forces_at_classical_thermal_displacements_percent_of_harmonic": 17, "four_phonon_percent_of_heat_carrying_phonons_scattering": 4, "tunnelling_percent_of_conductivity": 4}, "ground_state": {"method": "r²SCAN", "program": "dft", "energy_above_hull_meV_per_atom": 0, "magnetic_order": "none"}, "notes_on_the_results": {"notes": ["The conductivity would be 4% higher without four-phonon scattering, and unchanged in the relaxation-time approximation.", "Our own correction for the longest sound waves, which phono3py's mesh samples poorly, gives 14% of the conductivity.", "The grains' walls are taken to scatter every phonon. The conductivity in grains includes 0.21 W/(m K) of tunnelling, which was calculated again with the walls' scattering added to the modes' widths. The values by axis within one grain include tunnelling.", "Tunnelling isn't calculated again for the mean values without four-phonon scattering and with one isotope of each element, but is held at 0.21 W/(m K).", "By the fitted force constants, the lowest optical mode at Γ is 94 cm⁻¹, with 55% of its kinetic energy on Sb (37% on Sb2 and 18% on Sb1), 24% on Rh (24% on Rh2) and 20% on Ta; and the lowest mode of the waves that double the cell, at q = (1/2, 1/2, 0), is 51 cm⁻¹, moving the atoms mostly perpendicular to c, with 41% of its kinetic energy on Ta, 32% on Sb (30% on Sb2) and 27% on Rh (17% on Rh2 and 10% on Rh1). A mode can be low because its atoms are heavy, so these shares needn't show which atom is held most loosely.", "A separate calculation of its harmonic spectrum, by frozen waves, found no imaginary mode at its own wavevectors.", "The remaining notes are on the crystal's structure and ground state.", "Without spin–orbit coupling, a narrow gap in r²SCAN of a compound of Sb, Te, Hg or Tl can be too wide as well as too narrow."]}, "run_times": {"this_property": ["Drawing of randomly displaced supercells: 2 s on 4 vCPUs (AMD EPYC).", "r²SCAN single point, 102 runs: from 7 s (42 atoms, 2×2×2 k-mesh) to 54 s (70 atoms, 12 k-points) on 16 vCPUs, summing to 39 min.", "r²SCAN single point, 2 runs (42 atoms, 6 k-points): 22 to 33 s each on 4 vCPUs (AMD EPYC).", "r²SCAN DFPT permittivity and Born charges with their ground state (14 atoms, 48 k-points, further k-points of its own for the field's response): 27 s on 16 vCPUs (AMD EPYC).", "phono3py and FourPhonon, phonon Boltzmann transport with three-phonon scattering and randomly sampled four-phonon processes, after a fit of force constants to given forces (14 atoms, 450 three-phonon q-points): 6.2 min on 16 vCPUs (AMD EPYC).", "Together these used 12 vCPU-hours."]}}